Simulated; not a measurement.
{"material": "amorphous B₅₆Ca₃₈Al₆ oxide", "nominal_atomic_percent": {"Al": 2.6, "B": 24.24, "Ca": 16.45, "O": 56.71}, "how_its_cells_were_made": "The learned potential PET-MAD-S 1.6 cooled 6 melts of about 98 atoms (starting temperature 2600 to 3300 K) at 71 to 90 K/ps, with its pressure corrected to DFT's, to 45% of their starting temperature, and then to 300 K in a few ps. VASP, in r²SCAN+rVV10 without spin, then relaxed each glass's atoms and volume at 0 K. Springs kept the hot anions from pairing. So fast a quench leaves more disorder than a real glass has, and the composition may really crystallise or unmix.", "cell": "Number 5 of 6. One cell's values scatter about the glass's.", "atoms_in_the_cell": {"Al": 3, "B": 23, "Ca": 16, "O": 55}, "structure": {"method": "A learned potential's quench, last relaxed in r²SCAN+rVV10 by our DFT code.", "cubic_cell_side_angstrom": 10.458, "positions_angstrom": {"Al": [[0.7, 8.79, 5.77], [8.31, 8.01, 1.04], [10.43, 9.91, 10.38]], "B": [[2.57, 9.87, 8.51], [6.51, 2.32, 7.82], [6.86, 8.93, 3.29], [2.43, 6.91, 3.13], [6.36, 7.34, 9.73], [7.19, 5.95, 7.81], [0.8, 4.01, 10.1], [4.69, 5.94, 0.54], [5.05, 1.02, 1.34], [6.57, 2.96, 5.39], [1.01, 0.4, 3.97], [3.42, 2.8, 5.94], [1.51, 2.61, 3.22], [4.74, 7.54, 3.19], [10.01, 6.35, 5.49], [3.66, 0.27, 6.4], [9.98, 2.01, 0.06], [10.02, 9.81, 8.13], [10.0, 2.3, 4.58], [2.32, 5.79, 10.38], [7.99, 3.75, 3.47], [2.81, 7.59, 7.56], [0.52, 7.81, 1.61]], "Ca": [[2.25, 5.26, 5.98], [4.49, 4.38, 8.55], [8.73, 4.32, 6.43], [5.45, 8.02, 7.24], [7.53, 4.33, 0.06], [7.33, 6.29, 4.14], [4.07, 4.26, 2.82], [9.99, 6.51, 9.1], [8.5, 0.86, 2.2], [3.23, 8.57, 0.44], [4.99, 0.52, 3.96], [10.41, 5.01, 2.52], [8.23, 0.48, 5.79], [0.85, 1.77, 7.52], [7.05, 0.3, 9.75], [2.45, 1.52, 0.85]], "O": [[1.89, 7.87, 6.62], [10.17, 0.85, 4.16], [7.94, 4.58, 2.43], [10.2, 8.7, 8.89], [4.26, 0.18, 0.57], [1.7, 6.83, 9.9], [9.98, 7.68, 5.2], [5.23, 6.32, 3.28], [7.4, 9.97, 3.91], [1.87, 10.29, 9.57], [1.83, 1.24, 3.21], [7.19, 6.4, 6.52], [8.73, 9.64, 0.59], [5.27, 4.75, 0.45], [3.84, 3.7, 5.04], [0.95, 9.0, 1.18], [6.39, 0.81, 1.47], [9.83, 7.18, 1.23], [1.86, 3.41, 2.2], [5.47, 8.71, 3.46], [6.08, 6.25, 8.61], [7.08, 1.13, 7.6], [8.7, 2.33, 0.17], [6.02, 2.76, 9.0], [7.56, 6.91, 10.4], [7.55, 7.98, 2.6], [3.3, 5.93, 0.92], [9.78, 0.49, 8.83], [2.78, 3.19, 7.11], [2.68, 0.26, 7.42], [6.43, 3.31, 6.74], [6.49, 1.76, 4.9], [6.39, 8.62, 9.14], [8.18, 5.19, 8.37], [5.14, 7.18, 0.18], [3.41, 7.86, 2.84], [9.65, 2.35, 5.95], [4.4, 1.97, 2.12], [0.56, 2.69, 9.7], [4.53, 9.79, 6.1], [3.61, 1.43, 5.64], [1.2, 7.04, 2.53], [0.74, 3.08, 4.27], [2.12, 4.46, 9.9], [3.21, 8.63, 8.47], [8.93, 2.75, 3.58], [2.57, 5.85, 3.91], [10.3, 4.75, 0.17], [1.48, 9.74, 4.52], [0.12, 1.05, 0.86], [7.11, 3.99, 4.58], [3.55, 6.45, 7.53], [9.45, 5.49, 4.57], [0.04, 5.79, 6.67], [10.24, 9.93, 6.77]]}}, "density": {"method": "The volume that VASP's r²SCAN+rVV10 gave after the learned potential's quench.", "known_error": "It was 4% from the measured density (root mean square) in 45 oxide glasses and dense films.", "g_per_cm3": 2.69}, "thermal_conductivity": {"method": "Calculated by the harmonic theory of Allen and Feldman, in r²SCAN+rVV10 without spin, by our plane-wave PAW DFT code. That relaxed the cell's atoms again at its volume, to 0.003 eV/Å, and found its force constants by perturbation theory, at 500 eV and Γ. They were interpolated to 4×4×4 wavevectors, with the long-ranged forces of the Born charges. A mode's diffusivity sums its couplings to the others by the heat flux, and we gave that sum's delta function a Gaussian's standard deviation of 1.4 meV, which is four spacings of the lower half of the modes. The modes have Bose–Einstein statistics, and the structure is frozen at every temperature. Anharmonicity, the long free paths of sound waves, any electrons' heat and a film's interfaces are left out.", "known_error": "It usually reads low, and it failed its check on films. For about 55 bulk oxide glasses at room temperature, it gave a median 0.8 of the measured value, and 0.65 to 1.1 for eight in ten. About a quarter of those were measured as diffusivities, which we multiplied by our own heat capacities. For 19 oxide and nitride films the median was 0.8 too, but that range was 0.5 to 1.6, and it predicted the changes between one laboratory's films no better than assuming none. In–Zn and In–Ga–Zn oxides read 0.45 to 0.75, and no oxide of Hf or Zr could be checked. Other temperatures are nearly unchecked, and the cold values can be much lower still, as Si₃N₄'s was at 100 K.", "at_300_k_w_per_m_k": 0.751, "along_x_y_and_z_at_300_k_w_per_m_k": [0.797, 0.777, 0.68], "by_temperature_w_per_m_k": {"100 K": 0.452, "150 K": 0.588, "200 K": 0.666, "250 K": 0.716, "300 K": 0.751, "400 K": 0.799, "500 K": 0.83, "600 K": 0.852}}, "dielectric_response": {"method": "Perturbation theory in r²SCAN+rVV10 by our DFT code, on a shifted 2×2×2 mesh, with the ions' part from the harmonic modes at Γ. One soft mode can dominate that part in a cell.", "known_error": "These weren't themselves checked against measurements. In 356 oxide cells both constants were a median 2% above those of a method in VASP, whose static constant erred by about 25% against measured oxides. That one was 1.6 to 1.8 times too high for five of nine films with much La or Zr, and only 0.4 to 0.6 of the four highest measured constants, those of Nb₂O₅, SrTa₂O₆, LaLuO₃ and a bismuth borate.", "electronic_dielectric_constant": 2.7, "static_dielectric_constant": 8.53, "mean_born_charges_e": {"Al": 2.77, "B": 2.09, "Ca": 2.38, "O": -1.72}}, "run_times": ["r²SCAN+rVV10 relaxation, perturbation theory with a field and Allen–Feldman sums in our DFT code (97 atoms): 435 s on 16 vCPUs (AMD EPYC)."]}